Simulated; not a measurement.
{"formula": "K2Zn3S4", "space_group": "Ibam", "property": "Bader charges", "method": {"name": "r²SCAN, with Bader's analysis of the density", "program": "our DFT code", "known_error": "In our tests on over 100 crystals, our DFT code's and VASP's mean charges of an element differed by 0.01 e in the median, and by about 0.3 e at most, in perchlorates, where our DFT code's match a calculation with all the electrons."}, "notes": ["A Bader charge is not an oxidation state: in a salt it's usually smaller, and in an alloy it also counts how the atoms share the space.", "Our own script averages the atoms' charges, and gives any maximum of the density on a bond between two like atoms of a non-metal or metalloid to those atoms.", "The remaining notes are on the crystal's structure and ground state.", "The gap in r²SCAN is typically 20 to 30% too narrow, by our tests."], "values": {"mean_charges_e": {"K": 0.84, "Zn": 0.92, "S": -1.11}, "mean_basin_volumes_Å3": {"K": 21.5, "Zn": 13.1, "S": 30.7}}, "structure": {"cell": {"a": 5.693, "b": 10.884, "c": 13.232}, "sites": [["K", "8j", 0.2359, 0.3776, 0], ["Zn", "4a", 0, 0, 0.25], ["Zn", "8g", 0, 0.2765, 0.25], ["S", "16k", 0.2233, 0.1319, 0.1472]], "relaxed_in": "r²SCAN", "starting_structure": "a calculated one from the Materials Project"}, "ground_state": {"method": "r²SCAN", "program": "our DFT code", "energy_above_hull_meV_per_atom": 0, "magnetic_order": "none"}, "run_times": {"this_property": ["Our DFT code, r²SCAN single point with Bader charges (18 atoms, 135 k-points): 25 s on 16 vCPUs (Intel Xeon)."]}}